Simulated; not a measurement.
{"formula": "Cu2B2SeS3", "space_group": "C2", "property": "point defect", "of": {"defect": "F on S's site", "site": ["S", "4c", 0.2499, 0.7674, 0.3059]}, "method": {"name": "r²SCAN supercell at one k-point, searched from several starting structures in PBEsol, corrected for its size, and set against HSE06's band edges", "program": "VASP 6.6.1, with our DFT code for the band edges and the permittivity, and pydefect 0.10.1 for the correction", "known_error": "Twenty donors' levels were 0.15 eV from measured ones on average, but the seven deeper than 0.1 eV were 0.4 off and the worst 1.4; formation energies were 0.5 eV off for Schottky and Frenkel pairs, nearly all in halides, and a like calculation of neutral oxygen vacancies was 0.8 eV off."}, "notes": ["Charges from +1 to −1 were calculated, in a supercell of 64 atoms whose images lie 10.2 Å apart. There, at one mean-value k-point, away from Γ, VASP relaxed twelve defect structures with PBEsol, and then, with r²SCAN, the best at each charge that the defect held. A relaxation stops, often at its first step in the second functional, once it is predicted to gain under 4 meV more in the first or 8 meV in the second, and that gain is counted. One that runs out of steps may have up to 50 meV left. The size correction (after Kumagai and Oba) uses a static permittivity of 9.2 to 9.5 by axis. Of two sites it is on the one that is lowest at a charge of +1, by 0.06 eV in PBEsol. Its other charges were started only there, and on another site its levels may differ.", "F₂ is taken as no richer than at 1000 K and 1 bar, and all else is at 0 K.", "The remaining notes are on the crystal's structure and ground state.", "r²SCAN puts Cu's and Ag's filled d levels too high, so such a compound's gap is typically 0.6 to 1.1 eV too narrow, and can close."], "caution": "Some of these results are doubtful; see the notes after them.", "values": {"host_band_gap_eV": 2.57, "stable_charges": [1, -1], "further_charges_may_be_stable": true, "transition_levels": [{"charges": "+1/-1", "above_valence_band_eV": 1.76, "below_conduction_band_eV": 0.81}], "formation_energy_with_fermi_level_at_valence_band_top_eV": {"+1": 0.93, "0": 2.7, "-1": 4.45}, "formation_energy_with_fermi_level_in_mid_gap_eV": 2.21, "growth_for_these_energies": {"favours_the_defect": "most", "chemical_potentials_from_elements_at_0_K_eV": {"F": -3.9, "S": -0.66}, "in_equilibrium_with": ["the phases into which the crystal would decompose, in its place", "solid BS from our own calculations", "solid CuBS₂ from the Materials Project", "solid BF₃ from the Materials Project", "solid CuB₄S₂ from our own calculations"]}, "capture_of_a_carrier": {"charge_before": -1, "captures": "hole", "zero_phonon_line_eV": 1.75, "relaxation_energy_eV": 0.37, "mean_phonon_energy_meV": null, "huang_rhys_factor": null, "classical_barrier_to_nonradiative_capture_eV": null, "emission_peak_if_radiative_eV": 1.37, "emission_width_at_300_K_eV": 0.36}}, "structure": {"cell": {"a": 10.436, "b": 5.014, "c": 5.116, "beta": 118.37}, "sites": [["Cu", "4c", 0.1335, 0, 0.8728], ["B", "4c", 0.1283, 0.5226, 0.3879], ["Se", "2a", 0, 0.3104, 0], ["S", "2b", 0, 0.7168, 0.5], ["S", "4c", 0.2499, 0.7674, 0.3059]], "relaxed_in": "r²SCAN", "starting_structure": "a calculated one from the Open Quantum Materials Database"}, "ground_state": {"method": "r²SCAN", "program": "our DFT code", "energy_above_hull_meV_per_atom": 21, "magnetic_order": "none"}, "notes_on_the_results": {"notes": ["Aligned by the mean electrostatic potential, HSE06's valence-band top lies 0.67 eV below r²SCAN's, and its conduction-band bottom 0.08 eV above r²SCAN's, whose gap is 1.82 eV with the supercell's settings. Unless it is said below, a deep level stays put while those edges move, so its depth changes by that edge's shift.", "The level (+1/−1) takes more than one electron at once, but there the charge 0 lies 0.01 eV higher, so near that a negative U isn't shown.", "At a charge of +1, it has 1 B at 1.38 Å, where S had 2 B at 1.95 Å and 2 Cu at 2.28 Å (of which 2 Cu are now 2.87 to 2.97 Å away and 1 B is now 3.07 Å away), and lies 0.6 Å off the site, and one B atom has moved 0.8 Å away from the defect's site. At a charge of −1, it has 1 B at 1.38 Å and 1 Cu at 2.44 Å, where S had 2 B at 1.95 Å and 2 Cu at 2.28 Å (of which 1 Cu is now 2.59 Å away and 1 B is now 2.73 Å away), and lies 0.8 Å off the site, and one Cu atom has moved 1.2 Å off its site.", "These energies put the crystal 21 meV per atom above its competing phases of other formulas, which is within the functional's error, so it is taken as level with them, which narrows the chemical potentials' range or fixes them.", "At a charge of −1 the defect can capture a hole from the valence-band top, which frees 1.75 eV. The atoms then rearrange, by 14.6 amu^½ Å in mass-weighted distance, and give 0.37 eV to phonons, so the emission peaks at 1.37 eV. Of that relaxation, 0.03 eV is the correction for the cell's size, mostly for the ions' polarisation beyond it. The motion and its forces are only those within the cell. An atom moves by 1.5 Å or more, so that distance is too long if a like site lies nearer. By the forces that set off that motion, the phonons' mean energy is 38 meV, and so the Huang–Rhys factor is 9.7. That makes the band 0.28 eV wide at half its height in the cold, and 0.36 eV at 300 K. The two states' parabolas cross 1.3 eV up, which is the classical barrier to capture without light. Any error in HSE06's gap passes into these energies. This capture is at the level (0/−1), 1.75 eV above the valence-band top and 0.82 eV below the conduction-band bottom. That isn't among the levels above, since the state at a charge of 0 misses being stable by 0.01 eV where it comes nearest. In that state, with one unpaired electron and 60% of the atoms' spin on one B and one Cu, it has 1 B at 1.38 Å, where S had 2 B at 1.95 Å and 2 Cu at 2.28 Å (of which 2 Cu are now 2.87 to 3.00 Å away and 1 B is now 3.28 Å away), and lies 0.6 Å off the site, and one B atom has moved 1.0 Å away from the defect's site. One pair of parabolas doesn't describe so long a move, so the phonons' energy, the Huang–Rhys factor and the barrier can't be trusted. In our tests in GaN, this method's emission peaks were 0.15 to 0.9 eV too low.", "These further numbers aren't settled. At a charge of 0 the search for a trapped electron found one that is bound by 0.98 eV, but only 23% of it lies on its leading atom. The distortion that traps the electron costs 0.27 eV, so that its light would peak at 1.32 eV.", "Only the nearest neighbours are listed, so longer bonds may be left out. HSE06 often makes so wide a gap too narrow, by a few tenths of an eV or, in the widest, by over 2 eV, so levels may lie further from one edge or both than is given, and one just inside the true gap may be missed. The edges' error also passes into the formation energies of charged states, and of those with a shallow or localised carrier."]}, "run_times": {"this_property": ["Our DFT code, r²SCAN single point (8 atoms, 75 k-points): 9 s on 4 vCPUs (AMD EPYC).", "Our DFT code, HSE06 single point with band energies (8 atoms, 75 k-points, bands at 3 k-points): 45 s on 16 vCPUs (AMD EPYC).", "Our DFT code, r²SCAN single point with band energies (8 atoms, 180 k-points, bands at 4 k-points): 15 s on 4 vCPUs (AMD EPYC).", "Our DFT code, r²SCAN DFPT Γ-point phonons, permittivity and Born charges with their ground state (8 atoms, 128 k-points, further k-points of its own for the field's response): 28 s on 16 vCPUs (AMD EPYC).", "pydefect, finite-size charge corrections, 15 runs: 1 to 3 s each on 4 vCPUs (AMD EPYC), summing to 35 s.", "Its runs, timed or not, include those on the perfect crystal, and any on an element, but not those behind its hull of competing phases."]}}